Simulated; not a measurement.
{"formula": "BaTiO3", "space_group": "P4mm", "property": "relaxed structure and ground state", "method": {"name": "r²SCAN+D3", "program": "dft", "in_general": "The crystal is relaxed with density functional theory in a plane-wave PAW code, using r²SCAN+D3, with spin. That is r²SCAN, a meta-GGA functional, with the D3(BJ) correction for dispersion forces. DFT starts from a learned potential's guess (PET-MAD or PET-OMat) where that lies near the starting structure, and from the starting structure too where the guess goes far. A few collinear magnetic orders are tried wherever a moment survives, and the relaxation keeps the starting symmetry unless such an order lowers it. All this is at 0 K, for perfectly ordered crystals, without zero-point energy, spin–orbit coupling or a Hubbard U. D3 adds an attraction between pairs of atoms, whose strength goes by their elements and their numbers of neighbours. It is used with Becke–Johnson damping and without its three-body term. D4 has one, but its pair terms differ too, since they depend on charges and have other fitted numbers. In the binding between layers, chains or molecules, that difference outweighed the triples in about half of 38 crystals that we compared. For some elements the pairs' strength can change abruptly with the number of neighbours, which put steps of up to 75 meV per atom in the energies of their measured crystals as we scaled the cells. Such steps turned up with Cr, Mn, Fe, Co, Ni, Ge, Mo, Tc, Ru, Pd, In, Sn, W, Re, Tl and Pb, though seldom with some of them."}, "values": {"volume_Å3_per_atom": 12.8, "density_g_per_cm3": 6.05, "formation_energy_eV_per_atom": -3.455, "band_gap_eV": 2.24, "least_direct_gap_eV": 2.66, "magnetic_order": "none"}, "structure": {"cell": {"a": 3.965, "c": 4.072}, "sites": [["Ba", "1a", 0, 0, 0], ["Ti", "1b", 0.5, 0.5, 0.4829], ["O", "1b", 0.5, 0.5, 0.033], ["O", "2c", 0.5, 0, 0.519]], "relaxed_in": "r²SCAN+D3", "starting_structure": "a measured one from the Crystallography Open Database", "before_relaxation": {"space_group": "P4mm", "cell": {"a": 3.99, "c": 4.023}, "sites": [["Ba", "1a", 0, 0, 0], ["Ti", "1b", 0.5, 0.5, 0.478], ["O", "1b", 0.5, 0.5, 0.021], ["O", "2c", 0.5, 0, 0.512]]}}, "measured": ["Measured at 298 K: a = 3.990 Å and c = 4.023 Å (Aimi et al., Journal of the Ceramic Society of Japan, 2020; COD 1559964). The relaxed volume is 0.1% smaller. In the measured cell, the relaxed fractional coordinates put every atom within 0.03 Å of its measured place."], "notes_on_the_results": {"notes": ["Relaxed BaTiO₃: space group P4mm, 5 atoms in the primitive cell, 12.80 Å³ per atom, 6.05 g/cm³", "Neighbours: Ba has 12 O (4 at 2.79, 4 at 2.81 and 4 at 2.90 Å) [BaO₁₂ cuboctahedron]. Ti has 6 O (1 at 1.83, 4 at 1.99 and 1 at 2.24 Å) [TiO₆ octahedron, uneven bonds, angles 86 to 94°]. O1 has 2 Ti at 1.83 and 2.24 Å (180° apart) and 4 Ba at 2.81 Å. O2 has 2 Ti at 1.99 Å (172° apart) and 4 Ba (2 at 2.79 and 2 at 2.90 Å). The shortest Ba–Ti distance is 3.42 Å, Ba–Ba 3.97 Å and Ti–Ti 3.97 Å.", "Formation energy: −3.455 eV per atom, from bcc Ba (space group Im-3m), ω-Ti (space group P6/mmm; r²SCAN+D3 puts this form 22 meV per atom lower than hcp Ti) and O₂ molecules.", "Magnetism: no moments survive from a start with parallel spins.", "Band gap (r²SCAN+D3): 2.24 eV, indirect, from A to Γ. The least direct gap is 2.66 eV, at Γ."]}, "run_times": {"this_calculation": ["r²SCAN+D3 single point (5 atoms, 128 k-points, spin-polarised): 6 s on 4 vCPUs (AMD EPYC).", "r²SCAN+D3 relaxation, 3 runs (5 atoms): from 6 s (128 k-points, 5 steps) to 13 s (588 k-points, 4 steps) on 4 vCPUs (AMD EPYC), summing to 28 s.", "r²SCAN+D3 single point with band energies, 2 runs (5 atoms, 128 k-points): 3 s (bands at 6 k-points) and 4 s (bands at 91 k-points) on 4 vCPUs.", "s-dftd3, D3 dispersion energies at several volumes (5 atoms): 1 s on 4 vCPUs (Intel Xeon).", "Together these used 2.8 vCPU-minutes."]}}